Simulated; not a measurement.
{"formula": "Y3Ga5ZrO14", "space_group": "P321", "property": "spin–orbit splittings at the band edges", "method": {"name": "r²SCAN with spin–orbit coupling", "program": "dft", "known_error": "In our tests on 11 semiconductors with no atom heavier than tellurium, r²SCAN's split-off energies were typically 5% under the measured ones (in Carrier and Wei, arXiv:cond-mat/0403409), while its gaps are usually too narrow, and its spin splittings have had only one test against measurement (Sakano et al., arXiv:1205.3005)."}, "notes": ["The bands, and so the gap, were made self-consistent with spin–orbit coupling, with no atom moved.", "Coordinates of k are in the reciprocal axes of the conventional cell.", "The remaining notes are on the crystal's structure and ground state.", "The gap in r²SCAN is typically 20 to 30% too narrow, by our tests."], "structure": {"cell": {"a": 8.015, "c": 5.097}, "sites": [["Y", "3e", 0.4256, 0, 0], ["Ga", "2d", "1/3", "2/3", 0.4641], ["Ga", "3f", 0.7533, 0, 0.5], ["Zr", "1a", 0, 0, 0], ["O", "2d", "1/3", "2/3", 0.8182], ["O", "6g", 0.072, 0.2333, 0.7507], ["O", "6g", 0.1338, 0.6718, 0.2873]], "relaxed_in": "r²SCAN", "starting_structure": "a guess, made by putting other elements into another crystal's structure, and relaxing or resizing it with learned potentials"}, "values": {"r²SCAN_gap_without_the_coupling_eV": 4.46, "r²SCAN_gap_with_the_coupling_eV": 4.46, "valence_top_at": "near k = (0.21, 0.21, 0)", "conduction_bottom_at": "Γ", "valence_spin_splitting_meV": 3, "conduction_spin_splitting_meV": 0, "conduction_spin_splitting_coefficient_α_eV_Å": "under 0.05"}, "ground_state": {"method": "r²SCAN", "program": "dft", "energy_above_hull_meV_per_atom": 80, "magnetic_order": "none"}, "notes_on_the_results": {"notes": ["Without the coupling, neither edge is a threefold level that lies clear of the other bands, so no split-off energy is given.", "Spins at the valence edge: the band's two branches lie 3.2 meV apart. The edge is a valley away from the k-points at which time reversal makes them meet, so it has no linear coefficient.", "Spins at the conduction edge: the band's two branches lie within 1 meV of each other. Near Γ they have no splitting that is linear in k, or one with a coefficient under 0.05 eV Å. The fit gives about 0.005, which is too small to be resolved here."]}, "run_times": {"this_property": ["r²SCAN+SOC single point with band energies (23 atoms, 36 k-points, with a search for the band edges over many further k-points): 53 s on 16 vCPUs (AMD EPYC)."]}}